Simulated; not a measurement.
{"formula": "BaCaMg", "space_group": "I4mm", "property": "optical response and colour of a metal", "method": {"name": "r²SCAN", "program": "dft", "known_error": "In our tests on 21 metals, its reflectance near 633 nm missed the measured one by 4 percentage points in the median, but by 19 to 28 in copper, TiN and AuAl₂, and in an earlier test by 38 in VN."}, "notes": ["The spectrum is that of independent particles, without local fields or spin–orbit coupling. The free electrons' damping isn't calculated, but taken as 0.1 eV. The transitions between bands are smeared by 0.1 eV, and their lifetimes, which would smooth peaks and dips, are left out.", "A reflectance is a flat surface's at normal incidence, and the colour is that of its mirror reflection in daylight. They and ε are means over polarisations. The film is free-standing and has that mean ε, and the sunlight is AM1.5G. The sphere is far smaller than the wavelength, and a value for a range is a mean over photon energy.", "These are the figures of the magnetic order that is given, and can change much with that order. The plasma energy and colour can be far off if the moments are false.", "The lowest plasmon is taken as the first energy at which ε₁ rises through zero with an ε₂ under 2, or under 5 if that zero is sharp. The strongest peak of energy loss can lie far higher. Over 8 eV ε₁ often grazes zero, so the plasmon can be many eV wide, and another zero could have counted. Its energy hasn't been tested against measurement."], "caution": "The crystal's structure or ground state is in some doubt; see the notes after the results.", "structure": {"cell": {"a": 4.201, "c": 14.439}, "sites": [["Ba", "2a", 0, 0, 0], ["Ca", "2a", 0, 0, 0.281], ["Mg", "2a", 0, 0, 0.6615]], "relaxed_in": "r²SCAN", "starting_structure": "a calculated one from the Alexandria database"}, "values": {"unscreened_plasma_energy_of_free_electrons_eV": 2.98, "least_unscreened_plasma_energy_over_polarisations_eV": 2.63, "polarisation_of_plasmon_and_onset": "across c", "lowest_plasmon_eV": 8.25, "interband_onset_eV": null, "reflectance_percent": {"450 nm": 48, "550 nm": 54, "633 nm": 62, "650 nm": 64}, "permittivity_at_633_nm": {"ε1": -6.8, "ε2": 7.4}, "interband_ε2": {"0.5 eV": 67, "0.75 eV": 39, "1 eV": 31, "1.25 eV": 23, "1.5 eV": 12, "2 eV": 7.1, "3 eV": 5.1, "5 eV": 2.7}, "plasmonic_quality_−ε1/ε2_at_633_nm": 0.91, "colour_CIELAB": {"L*": 80, "a*": 3, "b*": 7, "C*": 8}, "sunlight_absorbed_by_an_opaque_piece_percent": 36, "daylight_through_a_10_nm_film_percent": 51, "width_of_hyperbolic_range_eV": 0.0, "absorption_of_a_small_sphere_in_water_um2_per_um3": {"400 to 700 nm": 44, "700 to 1350 nm": 6.6}, "mean_interband_ε2_from_800_to_2500_nm": 32}, "ground_state": {"method": "r²SCAN", "program": "dft", "energy_above_hull_meV_per_atom": 40, "magnetic_order": "ferromagnetic", "kind_of_order_is_decided_in_this_method": false}, "notes_on_the_results": {"notes": ["The free electrons' plasma energy is 2.98 eV (3.1 across c and 2.6 along c). The plasmon is given for light polarised across c, where the crystal conducts best. With the transitions between bands, the lowest plasmon lies at 8.25 eV, where that polarisation's ε₁ rises through zero and ε₂, with the free electrons' part, is 0.23.", "For light polarised across c, the ε₂ of the transitions between bands is already over 1 at 0.3 eV, the lowest energy that is looked at, so no onset is given. A clear window, in which it stays under 1 just above the plasmon, is looked for only where the plasmon lies under 5 eV.", "Between 0.5 and 5 eV, a small sphere of it in water absorbs with its most prominent peak at 4.06 eV, where its cross-section for each volume is 130 μm² per μm³ and ε is −2.6 + 2.0i for the polarisation that absorbs most. The sphere's plasmon needs ε₁ near −3.5 and a small ε₂.", "From 0.3 eV, the lowest energy that is looked at, to 0.45 eV, ε₁ is negative for one polarisation and positive for another. But to count as hyperbolic it has to be larger in size than ε₂ in both, and no such range is 0.05 eV wide. Within that stretch it comes nearest at 0.34 eV, where ε is −29 + 87i across c and 11 + 96i along c.", "The remaining notes are on the crystal's structure and ground state.", "The magnetic order is undecided, since the lowest states are too close to rank with confidence. DFT often gives a metal weak moments that the real one lacks, so this one's may not be real."]}, "run_times": {"this_property": ["r²SCAN single point with independent-particle optics (3 atoms, 1,728 k-points, 60 bands, k·p interpolation between the k-points, spin-polarised): 3.2 min on 4 vCPUs (AMD EPYC)."]}}